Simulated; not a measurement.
{"formula": "Co", "space_group": "Fm-3m", "property": "phonon spectrum", "method": {"name": "harmonic phonons by finite displacements in r²SCAN", "program": "The DFT code for the forces and phonopy 4.13 for the interpolation, with our own scripts for the force constants and sums", "known_error": "In our tests on crystals that r²SCAN makes magnetic metals, the highest optical frequency at Γ, without any longitudinal shift, was typically 4% from the measured one and at worst 19% (12 crystals), but it gave a stable ferromagnet (hcp Co) a large imaginary mode in two programs."}, "notes": ["The force constants are from frozen waves at 8 distinct wavevectors, on a superlattice that is at least 9 Å across.", "The electrons are smeared by 0.15 eV, which weakens any anomaly that comes from the Fermi surface.", "On a superlattice under 10 Å across the displacements may be off by 5% or more, since it has few of the long waves on which they rest.", "The sums over the modes are given whether or not the crystal survives to each temperature, and leave out anharmonicity, thermal expansion, the electrons' part and the spins' part.", "The k-points can move a metal's low modes far: in our tests a denser mesh raised one by half in one metal, and made a large imaginary one real in another.", "An instability that the Fermi surface causes between the calculated wavevectors could be missed, as could a weak one to a uniform strain.", "The Debye temperature is that of a Debye spectrum with the same mean frequency, and can lie far from the usual one, which rests on the sound waves.", "The dispersion's lines are in the reciprocal axes of the conventional cell, and run from Γ up to the wave that doubles the primitive cell. A point with * is interpolated, which is least sure for the lowest branches, and can make a real mode imaginary. On a superlattice under 10 Å across, a low mode with * can be off by half or more, as one was in our test of HfVGe.", "The remaining notes are on the crystal's structure and ground state.", "A real form can lie above another if it is made at high pressure or temperature. DFT can also misrank two forms, as r²SCAN puts rutile above anatase, and hcp Co above bcc.", "r²SCAN can give a metal moments that are too large, or that the real one lacks, and can choose the wrong order."], "structure": {"cell": {"a": 3.513}, "sites": [["Co", "4a", 0, 0, 0]], "relaxed_in": "r²SCAN", "starting_structure": "a measured one from the Crystallography Open Database"}, "values": {"has_imaginary_modes": false, "highest_frequency_cm-1": 290, "frequencies_at_zone_boundary_cm-1": {"L": [146, 146, 290], "X": [207, 207, 284]}, "dispersion_cm-1": {"(ζ, 0, 0)": {"ζ = 0": [0, 0, 0], "ζ = 1/4*": [102, 102, 129], "ζ = 1/2": [168, 168, 216], "ζ = 3/4*": [198, 198, 266], "ζ = 1": [207, 207, 284]}, "(ζ, ζ, 0)": {"ζ = 0": [0, 0, 0], "ζ = 1/4*": [90, 141, 193], "ζ = 1/2": [160, 225, 261], "ζ = 3/4*": [195, 257, 268], "ζ = 1": [207, 207, 284]}, "(ζ, ζ, ζ)": {"ζ = 0": [0, 0, 0], "ζ = 1/8*": [67, 67, 140], "ζ = 1/4": [116, 116, 238], "ζ = 3/8*": [140, 140, 282], "ζ = 1/2": [146, 146, 290]}}, "density_of_states": {"bin_width_cm-1": 20, "percent_of_modes": [0, 0, 0, 1, 1, 2, 4, 9, 12, 14, 14, 10, 10, 19, 5]}, "mean_frequency_cm-1": 210, "debye_temperature_of_the_mean_frequency_K": 402, "widest_gap_cm-1": 0, "zero_point_energy_meV_per_atom": 39.0, "vibrational_free_energy_meV_per_atom": {"50 K": 39, "100 K": 37, "200 K": 25, "298 K": 2, "600 K": -110, "1000 K": -318}, "vibrational_entropy_J_per_K_mol_atoms": {"50 K": 1.0, "100 K": 6.1, "200 K": 17.9, "298 K": 26.6, "600 K": 43.2, "1000 K": 55.8}, "isochoric_heat_capacity_J_per_K_mol_atoms": {"50 K": 3.2, "100 K": 12.5, "200 K": 20.6, "298 K": 22.8, "600 K": 24.4, "1000 K": 24.7}, "isochoric_specific_heat_at_298_K_J_per_g_K": 0.387, "mean_on_site_force_constant_N_per_m": {"Co": 162}, "rms_displacement_along_one_axis_at_298_K_Å": {"Co": 0.063}, "rms_displacement_along_one_axis_at_0_K_Å": {"Co": 0.038}}, "measured": ["Measured: Debye temperature 410 K (cubic).", "Measured on Co (P63/mmc): heat capacity 24.7 J/(mol K) (room temperature or 0-100 C mean).", "Measured on Co (phase not stated): heat capacity 25.4 J/(mol K) (288 to 373 K, mean over range).", "Measured on Co (α): heat capacity 24.6 J/(mol K), or 24.6 J/(K·mol of atoms) (298 K).", "Measured: standard entropy 7.34 cal/(mol K), or 30.7 J/(K·mol of atoms) (β, fcc, 298 K).", "Measured: standard entropy 7.34 cal/(mol K) (β, fcc, 298 K).", "Measured: standard entropy 30.7 J/(K·mol of atoms) (β, fcc, 298 K)."], "ground_state": {"method": "r²SCAN", "program": "dft", "energy_above_hull_meV_per_atom": 6, "magnetic_order": "ferromagnetic"}, "notes_on_the_results": {"notes": ["The zone's boundary is listed only where a wave doubles the cell. The softest mode there moves the atoms mostly across the wavevector.", "The spectrum has no gap wider than 6 cm⁻¹.", "The forces are those of its calculated ferromagnetic order at 0 K.", "The remaining notes are on the crystal's structure and ground state.", "The crystal lies 6 meV per atom above another structure of this formula, one from the Materials Project in space group Im-3m."]}, "run_times": {"this_property": ["r²SCAN single point, 3 runs (1 atom, 28×28×28 k-mesh, spin-polarised): 13 to 16 s each on 4 vCPUs (Intel Xeon), summing to 45 s.", "r²SCAN single point, 7 runs (spin-polarised): from 84 s (2 atoms, 10,976 k-points) to 5.3 min (4 atoms, 5,488 k-points) on 16 vCPUs, summing to 27 min.", "phonopy, phonon spectrum and thermal properties from given force constants (1 atom): 2 s on 4 vCPUs (AMD EPYC).", "phonopy, phonon density of states from given force constants (1 atom): 2 s on 4 vCPUs (AMD EPYC).", "phonopy, phonon dispersion from given force constants (1 atom): 1 s on 4 vCPUs (AMD EPYC).", "Together these used 7.3 vCPU-hours."]}}